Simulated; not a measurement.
{"defect": "a dangling bond on Si, backed by three O", "passivant": "H", "place": "3.3 Å into the amorphous SiO₂ from interface 2, squeezed Si(001) under SiO₂", "stack": "SiO₂ on squeezed Si(001)", "series": ["H on the dangling bonds in a stack of SiO₂ on squeezed Si(001)", "H, at the dangling bond that H113 leaves in a stack of SiO₂ on Si(001) (model 3), and in stacks of the same bonding, by the stack's biaxial strain"], "model": "The clean cell has 208 atoms and is 10.7 × 10.7 Å in the plane. It repeats 18 Å of Si and 12 Å of amorphous SiO₂, with no vacuum. In the plane the Si is squeezed by 1.5% from r²SCAN's lattice constant (a = 5.444 Å), and the oxide with it. The film is one small, fully bonded network of about 2.2 g/cm³, which stands in for the glass. The channel's atoms with one, two and three bonds to O number 2, 5 and 2 at interface 1, and 2, 5 and 0 at interface 2. The cell has the bonds of a model of SiO₂ on Si(001). That is one of 48 networks that were annealed by switching bonds under a model of springs, with six H atoms on chosen sorts of site. The learned potential PET-MAD relaxed the lowest, and r²SCAN chose among eight for a low energy, a clean gap, a small field in the channel and a usual density. The cell was aged until 47 anneals and pushes with PET-MAD proposed nothing that r²SCAN put 0.01 eV lower. r²SCAN then relaxed its atoms and its period. A real interface has many local structures, and this is only one. The disorder of so small a cell leaves a built-in field of about 0.5 V/nm in the film, in HSE06, which shifts its levels with depth.", "method": "Plane-wave PAW DFT in our DFT code, with waves that fade out about a cutoff of 510 eV and end at 561, the one k-point (¼, ¼, ¼) and 0.01 eV of Gaussian smearing. The meta-GGA r²SCAN and the screened hybrid HSE06 each relaxed all the atoms, at a fixed lattice. The learned potential PET-MAD, which knows no charge, relaxed 12 starts of the bare defect and 13 with the passivant, and proposed their forms. Rough neutral single points, and then the relaxed states' orbitals, suggested which charges could be stable with the Fermi level between about -1.6 and 2.5 eV on HSE06's scale below. No charge past ±4 was tried, nor past ±2 in a cell that differs from the clean one only by an O atom or an added H. r²SCAN relaxed the likeliest forms, and any that were built by rule, with the charge +1, 0 or −1 when bare and 0 with the passivant. In each charge that the passivated one held, it also relaxed any new form among the lowest two that another learned potential found from those forms and 32 or more distortions. HSE06 relaxed the lowest of them, and further starts. Each charge's lowest state was then solved again with a free spin and a search for lower electronic states. A charge counts only if it stays at the defect, and its periodic images are removed by this study's own solution of Komsa and Pasquarello's model for layered dielectrics. The single points are only of the charges that HSE06 holds. So small a cell can't show a shallow level. A layer's band edges are calculated apart, in the same functional on a k-mesh, and lined up by the potential at its inner atoms. They are the bulk material's, and lack a thin layer's confinement, though a monolayer's are those of the lone sheet. A crystal's have r²SCAN's shift from spin–orbit coupling, which nothing else has, and a glass's lie in the tails of its bands. No energy has vibrations or temperature.", "known_errors": "Against 10 measured activation energies of H₂'s reaction with dangling bonds and of the H's loss, with zero-point terms, HSE06 was 0.35 eV off on average (16% of their size). That missed our marks, but beat predicting no change between like cases. The others' mean misses were: HISS 0.36 eV (17%), r²SCAN 0.39 eV (18%). At the Si and Ge of a channel, its barriers counted from H₂ in the gas were on average 0.33 eV too low (21%), and its energies to free an H atom 0.48 eV too high (18%). Some of the measured barriers count from H₂ dissolved in the oxide, which could move that first error by 0.1 eV (6%) either way. Those are all in Si, SiGe, SiC or SiO₂, and no other material's, passivant's or step's energy was checked. r²SCAN's anharmonic X–H stretches were on average 2.6% from 12 measured ones, some of them on free surfaces. That failed our check, as it did no better between like cases than predicting no change. Against 10 measured levels of dangling bonds at Si and SiC under SiO₂, HSE06 was 0.58 eV off on average (28% of the gap). That failed our check, as it did no better between like cases than predicting no change. On Si its +1/0 levels were on average 0.31 eV too low (28%), and its 0/−1 levels 0.13 eV too high (12%). On SiC those of a C adatom over a second-layer C, which may not be the measured centre, were 2.01 eV too high (62%). Against 46 measured levels of main-group defects in bulk crystals, placed in the middle of such stacks' channels, HSE06 gave a value for 43, and was 0.13 eV off on average (7% of the gap). That missed our marks, but beat predicting no change between like cases. Against 24 measured levels of transition metals placed likewise, HSE06 was 0.18 eV off on average (13% of the gap). That passed our check. Against 9 measured levels in insulators, which are less surely assigned, HSE06 gave a value for 7, and was 0.54 eV off on average (8% of the insulator's calculated gap), mostly too low. That missed our marks, but beat predicting no change between like cases. Against 36 measured valence offsets at insulators, HSE06 was 0.73 eV off on average (36% of their size), mostly too low. That missed our marks, but beat predicting no change between like cases. HSE06's isotropic hyperfine couplings were a median of 22% from 9 measured ones. That missed our marks, but beat predicting no change between like cases. A 4×4 k-mesh moved r²SCAN's formation energies of seven defects by up to 0.03 eV (about 1%) in a stack on Si that is 12 Å wide, and a Si vacancy's by 0.18 eV (about 5%) in one of 11 Å. The search for forms had one round unless the method says two, and it can miss a lower one, above all in a glass. After one round, a harder search put some charge over 0.1 eV lower in r²SCAN in 18 of 70 random defects, by 0.55 eV on average (19% of those formation energies) and up to 1.3. After two, a third round did so in 8 of 50 others, by 0.47 eV on average (23% of those formation energies) and up to 1.0. A state with fewer than two unpaired electrons had our DFT code's light search for lower electronic states, and its standard one lowered none of 180 such states. In 139 defects, VASP's r²SCAN levels on the same structures differed by 0.02 eV on average (0.8% of the first layer's HSE06 gap). In 73 cases drawn at random, a wider search from another seed found a passivated form over 0.1 eV lower in r²SCAN for 21, by up to 3.44 eV (74% of its binding energy). In 69 cases, VASP's r²SCAN binding energy on the same structures differed by 0.03 eV on average (0.5%).", "notes": ["The passivated site is the clean stack's own, which was built round this H.", "In each charge the search preferred forms in which the passivant stays as a cap on that atom. One with other bonds can be lower.", "The lone interstitial: In HSE06's charge +1 it brings the new bond O114–H209.", "Bare: In charge −1 the atoms ended in different forms in HSE06 and r²SCAN, so part of their difference is one of structure.", "Bare: The defect may have further levels in its own layer's wider gap, since a charge whose orbital lies in the bands of Si can't be kept on it here.", "Bare: At a level outside the gap of Si, one of the two charges would in time give its carrier to those bands. It stays at the defect here, since this thin cell's gap is wider or its own atoms hold it.", "With the passivant: No other charge was run, as no form had an orbital at the defect that could take one in that range. This cell can't show a shallow level.", "With the passivant: The defect may have further levels in its own layer's wider gap, since a charge whose orbital lies in the bands of Si can't be kept on it here."], "conventions": "Edges, levels and orbitals count from each functional's own valence edge of Si, where that layer comes nearest to the bare defect, though a lone interstitial inside that layer counts from the edge at its own place. A built-in field makes that edge vary with depth, which moves any energy that changes the charge. A binding energy is what it takes to remove the passivant, and a reaction energy is negative where passivation gives energy off. An energy at an edge or at mid-gap has the Fermi level there in Si, and each defect in its lowest held charge. Atoms keep their numbers in the clean stack, added ones follow those, and z runs across the layers. Each near atom is at its periodic image nearest the defect, so a bond may cross the cell's edge. An IAO charge is an atom's charge in our DFT code's intrinsic atomic orbitals.", "band_edges_eV": {"HSE06": {"Si": {"valence": 0.0, "conduction": 0.95}, "amorphous SiO₂": {"valence": -3.99, "conduction": 3.48}}, "HISS": {"Si": {"valence": 0.0, "conduction": 1.23}, "amorphous SiO₂": {"valence": -4.49, "conduction": 4.05}}, "TASK": {"Si": {"valence": 0.0, "conduction": 0.8}, "amorphous SiO₂": {"valence": -3.77, "conduction": 4.72}}, "r²SCAN": {"Si": {"valence": 0.0, "conduction": 0.58}, "amorphous SiO₂": {"valence": -3.4, "conduction": 2.96}}, "G₀W₀ from HSE06, in the bulk crystal, on HSE06's scale, with no like correction to the defect's levels": {"known_error": "G₀W₀'s edges aren't shown to be better than the hybrids'. It has no vertex terms or vibrations, its gap of Si is 1.41 eV, or 26% over the 1.12 measured at room temperature, and a start from r²SCAN made seven crystals' gaps 6 to 15% narrower.", "Si": {"valence": -0.55, "conduction": 0.68}}}, "binding_energy_eV": {"against a free H atom": {"with both in charge 0": {"HSE06": 4.23, "HISS": 4.32, "r²SCAN": 4.2}, "at the valence edge": {"HSE06": 4.23, "HISS": 4.13, "r²SCAN": 4.2}, "at mid-gap": {"HSE06": 4.23, "HISS": 4.32, "r²SCAN": 4.2}, "at the conduction edge": {"HSE06": 4.23, "HISS": 4.32, "r²SCAN": 4.2}}, "against interstitial H, as found at one place 5.6 Å into the amorphous SiO₂": {"at the valence edge, where HSE06 gives that the charge +1": {"HSE06": 2.54, "r²SCAN": 2.79}, "at mid-gap, where HSE06 gives that the charge +1": {"HSE06": 3.01, "r²SCAN": 3.08}, "at the conduction edge, where HSE06 gives that the charge +1": {"HSE06": 3.48, "r²SCAN": 3.37}}}, "reaction_energy_at_mid-gap_eV": {"exchanging atoms with H₂ molecules": {"HSE06": -1.97, "HISS": -2.06, "r²SCAN": -1.87}}, "effect on the gap of Si": {"bare, it is neutral across the gap; with the passivant, it is neutral across the gap": ["HSE06", "r²SCAN"], "bare, it has a deep level in the gap; with the passivant, it is neutral across the gap": ["HISS"]}, "lowest_held_charges_as_the_Fermi_level_rises_through_that_gap": {"bare": {"HSE06": ["0"], "HISS": ["+1", "0"], "TASK": ["0"], "r²SCAN": ["0"]}, "passivated": {"HSE06": ["0"], "HISS": ["0"], "r²SCAN": ["0"]}}, "charge_transition_levels_eV": {"bare": {"+1/0": {"HSE06": -0.01, "HISS": 0.19, "TASK": -0.27, "r²SCAN": -0.38}, "0/−1": {"HSE06": 1.4, "HISS": 1.8, "TASK": 1.53, "r²SCAN": 1.44}}, "passivated": "No deep level was found."}, "agreement_of_the_functionals": {"spread_of_the_binding_energy_at_mid-gap": "0.12 eV, or 3% of HSE06's binding energy", "all_give_the_reaction_with_the_elements_one_sign": true, "all_give_one_effect_on_the_gap": false}, "bare_at_mid-gap_in_HSE06": [{"charge": "0", "net_spin_moment_mu_B": 1, "atoms": [{"atom": "Si112", "bonds_angstrom": {"O151": 1.628, "O199": 1.628, "O195": 1.632}, "bond_angles_degrees": [106.6, 109.7, 110.2], "iao_charge": 1.4, "iao_charge_in_the_clean_stack": 1.59}], "largest_move_of_a_host_atom_angstrom": {"within 5 Å": 1.07, "beyond": 0.04}, "hirshfeld_spins": {"Si112": 0.63}, "hyperfine_couplings_MHz": [{"atom": "Si112", "isotope": "Si-29", "isotropic": -1112.3, "principal_values": [-1228.0, -1054.6, -1054.3]}, {"atom": "O151", "isotope": "O-17", "isotropic": -71.0, "principal_values": [-90.8, -61.5, -60.6]}, {"atom": "O199", "isotope": "O-17", "isotropic": -63.1, "principal_values": [-86.3, -52.1, -50.9]}, {"atom": "O195", "isotope": "O-17", "isotropic": -50.1, "principal_values": [-76.9, -37.2, -36.1]}], "localised_orbitals": [{"eV": -0.8, "spin": "up", "filling": 1.0, "share_on_the_near_atoms": 0.78, "largest_shares": {"Si112": 0.46, "O195": 0.08, "O199": 0.07}}], "included_correction_for_periodic_images_eV": 0.0}], "passivated_in_HSE06": [{"charge": "0", "net_spin_moment_mu_B": 0, "atoms": [{"atom": "Si112", "bonds_angstrom": {"H113": 1.465, "O195": 1.61, "O199": 1.614, "O151": 1.631}, "bond_angles_degrees": [106.5, 109.4, 109.8, 110.0, 110.4, 110.6], "iao_charge": 1.59, "iao_charge_in_the_clean_stack": 1.59}, {"atom": "H113", "bonds_angstrom": {"Si112": 1.465}, "iao_charge": -0.18, "iao_charge_in_the_clean_stack": -0.18}], "distances_across_the_defect_angstrom": {"Si112–H113": 1.46}, "largest_move_of_a_host_atom_angstrom": {"within 5 Å": 0.01, "beyond": 0.0}, "included_correction_for_periodic_images_eV": 0.0, "near_atoms_angstrom": {"Si112": [-0.38, -0.59, 0.21], "H113": [0.38, 0.59, -0.21], "O199": [-1.48, -0.16, 1.3], "O195": [-1.1, -1.25, -1.07], "O151": [0.62, -1.73, 0.81], "O143": [2.8, -1.23, -0.49], "Si130": [1.94, -2.43, 0.2], "Si129": [-2.39, 0.65, 2.36], "O178": [0.61, 3.27, 1.13], "Si121": [-1.81, -1.91, -2.34], "O162": [-1.73, 3.36, -0.07], "O202": [2.88, 2.15, 1.5], "O164": [1.51, -3.52, -0.91], "O189": [-3.09, 1.93, 1.66], "O161": [2.57, 0.03, 3.08], "O145": [-1.69, -0.9, -3.58], "O154": [-1.51, 1.13, 3.62], "Si142": [-0.45, 4.23, 0.38], "Si133": [2.06, 3.5, 1.79]}}], "hydrogen's_vibrations_in_r²SCAN": {"charge": "0", "stretches_with_only_that_bond's_atoms_moving_per_cm": [{"bond": "Si112–H113", "length_angstrom": 1.465, "with_H": {"harmonic": 2312, "anharmonic_fundamental": 2247}, "with_D": {"harmonic": 1663, "anharmonic_fundamental": 1629}}], "harmonic_modes_of_its_H_with_all_other_atoms_held_per_cm": [818, 851, 2275], "their_zero_point_energy_eV": {"H": 0.245, "D": 0.173}}, "run_times": ["r²SCAN relaxation in our DFT code, 7 runs (207 to 208 atoms): 33 to 348 s each on 16 vCPUs (AMD EPYC, Intel Xeon).", "search of the defect's forms with the learned potential PET-MAD, 4 runs (207 to 209 atoms): 236 to 512 s each on 16 vCPUs (AMD EPYC).", "r²SCAN single point with a search for lower states in our DFT code, 4 runs (207 to 208 atoms): 86 to 641 s each on 16 vCPUs (AMD EPYC, Intel Xeon).", "r²SCAN rough single points on the proposed forms in our DFT code, 8 runs (207 to 209 atoms): 34 to 180 s each on 16 vCPUs (AMD EPYC, AMD EPYC 9755, Intel Xeon).", "HSE06 relaxation in our DFT code (208 atoms): 219 s on 16 vCPUs (AMD EPYC).", "HSE06 single point with a search for lower states in our DFT code, 4 runs (207 to 208 atoms): 24 to 30 s each on one H200.", "HSE06 relaxation in our DFT code, 3 runs (207 atoms): 16 to 31 s each on one H200.", "HISS single point with a search for lower states in our DFT code, 4 runs (207 to 208 atoms): 49 to 56 s each on one H200.", "TASK single point with a search for lower states in our DFT code, 4 runs (207 to 208 atoms): 69 to 120 s each on 16 vCPUs (AMD EPYC, Intel Xeon).", "r²SCAN relaxation in our DFT code, 31 runs (208 to 209 atoms): 9 to 26 s each on one H100.", "relaxations with a learned potential, and not DFT, 7 runs (208 to 209 atoms): 3 to 14 s each on one shared H100.", "r²SCAN single point with a search for lower states in our DFT code, 4 runs (208 to 209 atoms): 10 to 11 s each on one H100.", "HSE06 relaxation in our DFT code, 5 runs (208 to 209 atoms): 13 to 22 s each on one H100.", "HSE06 single point with a search for lower states in our DFT code, 4 runs (208 to 209 atoms): 25 to 30 s each on one H100.", "HISS single point with a search for lower states in our DFT code (208 atoms): 41 s on one H100.", "r²SCAN displacements of hydrogen in our DFT code (208 atoms): 455 s on 16 vCPUs (AMD EPYC 9755)."]}